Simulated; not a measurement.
{"formula": "V2O3F3", "space_group": "C2", "property": "relaxed structure and formation energy", "method": {"name": "r²SCAN+U (U = 1 eV on V)", "program": "dft", "known_error": "On oxides and halides with a U in our tests, it missed measured formation enthalpies by 0.03 eV per atom and volumes by 1% on average. Its competing phases and elements may have used any of our builds. Put on one zero, their energies agreed within 0.13 meV per atom in nine of ten, but about one magnetic run in fifty ended in another state."}, "notes": ["A learned potential took the relaxation's first steps, and DFT finished it. No distortion of lower symmetry was looked for, except any that an order of spins or orbitals brings, so the crystal may be unstable against one.", "The hull is built from a list of measured and predicted phases of these elements, in the same method. Most of those were relaxed by a learned potential and then loosely by DFT, which in a few left the potential's cell as it was.", "The energies of the metals with a U, and of O₂, F₂ and Cl₂, each have a shift that is fitted to measured formation enthalpies.", "In our tests on fluorides of Cr and Co, the method favoured the metal's higher valence by about 0.2 eV per metal atom, which bears on the energy above the hull.", "A label such as V1 counts that element's sites, in the structure's order.", "The formation energy is relative to V's fitted energy, O₂'s fitted energy and F₂'s fitted energy.", "Its gap is called direct or indirect in the zone of the magnetic cell, which is twice as large as the crystal's primitive cell and folds its bands.", "In our tests on six oxides and oxyhalides of Ti or V with one d electron, the gap in r²SCAN with a U was 0.1 to 0.7 eV too narrow in three, but about 0.8 too wide in the three whose measured gaps are only 0.1 to 0.2 eV.", "r²SCAN+U can choose the wrong magnetic order, or give one to a crystal that really has none.", "A U can give moments to a compound with one d electron that really has none, as it does the metal SrVO₃, and VO₂, whose ions really pair."], "caution": "Some of these results are doubtful; see the notes after them.", "structure": {"cell": {"a": 8.618, "b": 5.217, "c": 8.924, "beta": 104.83}, "sites": [["V", "4c", 0.1012, 0, 0.3623], ["V", "4c", 0.1265, 0.5217, 0.8742], ["O", "2a", 0, 0.5977, 0], ["O", "2b", 0, 0.117, 0.5], ["O", "4c", 0.0387, 0.8278, 0.7479], ["O", "4c", 0.2455, 0.4661, 0.7454], ["F", "4c", 0.0512, 0.3209, 0.2541], ["F", "4c", 0.1974, 0.2093, 0.9899], ["F", "4c", 0.2013, 0.753, 0.4963]], "relaxed_in": "r²SCAN+U (U = 1 eV on V)", "before_relaxation": {"source": "a calculated one from the Materials Project", "space_group": "C2", "cell": {"a": 8.818, "b": 5.338, "c": 9.08, "beta": 104.67}, "sites": [["V", "4c", 0.1038, 0, 0.3629], ["V", "4c", 0.1249, 0.5277, 0.8731], ["O", "2a", 0, 0.5983, 0], ["O", "2b", 0, 0.1086, 0.5], ["O", "4c", 0.0356, 0.8246, 0.7466], ["O", "4c", 0.2459, 0.4708, 0.7449], ["F", "4c", 0.0478, 0.318, 0.2558], ["F", "4c", 0.2042, 0.2267, 0.9957], ["F", "4c", 0.2047, 0.7541, 0.4963]]}}, "values": {"formation_energy_eV_per_atom": -2.621, "energy_above_hull_meV_per_atom": 55, "band_gap_eV": 1.31, "gap_is_direct": true, "least_direct_gap_eV": 1.31, "density_g_per_cm3": 3.54, "volume_Å3_per_atom": 12.12, "magnetic_order": "antiferromagnetic", "kind_of_order_is_decided_in_this_method": true, "net_moment_μB_per_formula_unit": 0.0, "dimensions_of_bonding": 3, "is_polar": true, "nearest_neighbours_Å": {"V–O": 1.62, "V–F": 1.82}, "neighbours": {"V1": "3 O (1 at 1.62, 1 at 1.79 and 1 at 1.83 Å) and 3 F (1 at 1.82, 1 at 1.93 and 1 at 2.27 Å) [VO₃F₃ octahedron, uneven bonds, angles 79 to 101°]", "V2": "3 O (1 at 1.75, 1 at 1.80 and 1 at 1.99 Å) and 3 F (1 at 1.94, 1 at 1.95 and 1 at 1.96 Å) [VO₃F₃ octahedron, uneven bonds, angles 87 to 94°]", "O1, O2 and O4": "2 V at 1.75 to 1.83 Å (140 to 162° apart)", "O3": "2 V at 1.62 and 1.99 Å (155° apart)", "F1 and F2": "2 V at 1.93 to 1.96 Å (143 to 147° apart)", "F3": "2 V at 1.82 and 2.27 Å (160° apart)"}, "shortest_distances_of_other_pairs_Å": {"V–V": 3.36}, "lowest_mixture_of_other_formulas": [{"formula": "VOF2", "space_group": "Cc", "share_of_atoms": 0.5, "formation_energy_eV_per_atom": -2.88, "structure_is_from": "our own calculations"}, {"formula": "V2O3F4", "space_group": "C2/c", "share_of_atoms": 0.281, "formation_energy_eV_per_atom": -2.61, "structure_is_from": "our own calculations"}, {"formula": "V2O5", "space_group": "P4/n", "share_of_atoms": 0.219, "formation_energy_eV_per_atom": -2.296, "structure_is_from": "our own calculations"}], "energy_above_that_mixture_meV_per_atom": 55}, "notes_on_the_results": {"notes": ["Through its 3 O and 3 F, each V shares corners with 6 V (V–O/F–V 140 to 162°).", "Another structure of this formula, one from the Materials Project in space group P1, lies 44 meV per atom below the crystal. That structure has a formation energy of −2.665 eV per atom and 12.4 Å³ per atom, and is listed with 24 atoms in its primitive cell. On its own mesh of k-points, that structure's gap is 1.2 eV in r²SCAN+U (a full calculation may find another magnetic order, and a gap that differs by about 1 eV).", "The V₂O₅ in the mixture lies 11 meV per atom below a measured form, which is in space group Pmmn (COD 2020756).", "Occupations of the d shells' natural orbitals, out of 1 for each spin, with U = 1 eV on V: V1, majority 0.37, 0.33 × 2, 0.30, 0.25 and minority 0.37, 0.32, 0.30, 0.26, 0.24; V2, majority 0.96, 0.35, 0.29, 0.27, 0.20 and minority 0.31, 0.21, 0.20 × 2, 0.08.", "The electrons with a U may settle in several states, and this is the lowest that a search found in this cell."]}, "run_times": {"relaxation_and_ground_state": ["The learned potential PET-OMat, first guess at the structure, which DFT may not use (16 atoms): 14 s on 4 vCPUs (AMD EPYC).", "r²SCAN+U single point, 10 runs: from 13 s (16 atoms, 63 k-points, light settings) to 37 s (32 atoms, 18 k-points, spin-polarised, light settings) on 4 vCPUs (Intel Xeon), summing to 4.2 min.", "r²SCAN+U single point, 11 runs (spin-polarised): from 18 s (16 atoms, 63 k-points, light settings) to 53 s (32 atoms, 120 k-points) on 16 vCPUs (Intel Xeon), summing to 5.0 min.", "r²SCAN+U search for the lowest filling of the orbitals, 2 runs (spin-polarised, light settings): 29 s (32 atoms, 12 k-points) and 47 s (16 atoms, 15 k-points) on 4 vCPUs (Intel Xeon).", "r²SCAN+U relaxation (16 atoms, 100 k-points, spin-polarised, 10 steps): 36 s on 16 vCPUs (Intel Xeon).", "r²SCAN+U single point with band energies, 3 runs (32 atoms, 120 k-points, spin-polarised): from 52 s (bands at 11 k-points) to 1.7 min (bands at 48 k-points) on 16 vCPUs (Intel Xeon), summing to 3.5 min.", "Together these used 2.8 vCPU-hours."]}}